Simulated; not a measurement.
{"formula": "C16H16BrNO4", "space_group": "Cc", "property": "Bader charges", "method": {"name": "r²SCAN+rVV10, with Bader's analysis of the density", "program": "our DFT code", "known_error": "In our tests on over 100 crystals, our DFT code's and VASP's mean charges of an element differed by 0.01 e in the median, and by about 0.3 e at most, in perchlorates, where our DFT code's match a calculation with all the electrons."}, "notes": ["Sites are numbered by element in the order of the structure's list, and are given only where an element's atoms differ by 0.05 e or more.", "A Bader charge is not an oxidation state: in a salt it's usually smaller, and in an alloy it also counts how the atoms share the space.", "Our own script averages the atoms' charges, and gives any maximum of the density on a bond between two like atoms of a non-metal or metalloid to those atoms.", "The remaining notes are on the crystal's structure and ground state.", "In a crystal of molecules, the gap in r²SCAN+rVV10 was typically 35 to 45% narrower than by G₀W₀ in our tests."], "structure": {"cell": {"a": 9.081, "b": 25.644, "c": 7.041, "beta": 110.74}, "sites": [["C", "4a", 0, 0.0479, 0], ["C", "4a", 0.0185, 0.3927, 0.2459], ["C", "4a", 0.0244, 0.3491, 0.131], ["C", "4a", 0.1987, 0.4525, 0.8529], ["C", "4a", 0.2322, 0.2815, 0.6442], ["C", "4a", 0.2421, 0.0964, 0.5469], ["C", "4a", 0.2476, 0.1405, 0.4358], ["C", "4a", 0.3453, 0.3344, 0.9333], ["C", "4a", 0.3771, 0.2916, 0.0636], ["C", "4a", 0.3704, 0.385, 0.013], ["C", "4a", 0.3774, 0.0807, 0.7035], ["C", "4a", 0.3881, 0.1682, 0.477], ["C", "4a", 0.4355, 0.2999, 0.273], ["C", "4a", 0.4265, 0.3929, 0.2237], ["C", "4a", 0.461, 0.3502, 0.3536], ["C", "4a", 0.4728, 0.2563, 0.4215], ["H", "4a", 0.0002, 0.0059, 0.0186], ["H", "4a", 0.1237, 0.4052, 0.3683], ["H", "4a", 0.1343, 0.3287, 0.1616], ["H", "4a", 0.1196, 0.0631, 0.07], ["H", "4a", 0.1395, 0.2686, 0.698], ["H", "4a", 0.1, 0.4267, 0.7751], ["H", "4a", 0.1414, 0.1545, 0.3187], ["H", "4a", 0.1332, 0.0749, 0.5136], ["H", "4a", 0.1838, 0.2867, 0.4803], ["H", "4a", 0.1921, 0.465, 0.9977], ["H", "4a", 0.1959, 0.4863, 0.7585], ["H", "4a", 0.3263, 0.2526, 0.6838], ["H", "4a", 0.2822, 0.2173, 0.2369], ["H", "4a", 0.3588, 0.2524, 0.0033], ["H", "4a", 0.4227, 0.4343, 0.5707], ["H", "4a", 0.5032, 0.355, 0.5162], ["O", "4a", 0.0743, 0.2393, 0.0925], ["O", "4a", 0.2903, 0.3313, 0.7281], ["O", "4a", 0.3454, 0.4264, 0.8839], ["O", "4a", 0.4426, 0.4431, 0.2854], ["N", "4a", 0.3845, 0.2124, 0.3577], ["Br", "4a", 0.3653, 0.0228, 0.8657]], "relaxed_in": "r²SCAN+rVV10", "starting_structure": "a measured one from the Crystallography Open Database"}, "values": {"mean_charges_e": {"C": 0.29, "H": 0.09, "O": -1.18, "N": -1.33, "Br": -0.09}, "charges_of_unlike_sites_e": {"C1": 0.42, "C2": 0.01, "C3": 0.0, "C4": 0.45, "C5": 0.45, "C6": 0.01, "C7": -0.02, "C8": 0.56, "C9": -0.02, "C10": 0.59, "C11": -0.12, "C12": 0.38, "C13": -0.03, "C14": 0.56, "C15": -0.01, "C16": 1.48, "H1": 0.08, "H2": 0.08, "H3": 0.1, "H4": 0.04, "H5": 0.03, "H6": 0.04, "H7": 0.07, "H8": 0.09, "H9": 0.06, "H10": 0.04, "H11": 0.05, "H12": 0.04, "H13": 0.5, "H14": 0.06, "H15": 0.05, "H16": 0.08, "O1": -1.25, "O2": -1.15, "O3": -1.15, "O4": -1.16}, "mean_basin_volumes_Å3": {"C": 9.7, "H": 6.1, "O": 14.7, "N": 13.4, "Br": 35.3}}, "ground_state": {"method": "r²SCAN+rVV10", "program": "our DFT code", "energy_above_hull_meV_per_atom": 267, "magnetic_order": "none"}, "notes_on_the_results": {"notes": ["The basins leave out 6% of the cell, where the density is under 0.001 electrons per bohr³.", "The remaining notes are on the crystal's structure and ground state.", "Its volume ends 7% smaller than in the measured structure from which it began. The calculation leaves out thermal and zero-point expansion."]}, "run_times": {"this_property": ["Our DFT code, r²SCAN+rVV10 single point with Bader charges (76 atoms, 48 k-points): 27 s on 16 vCPUs (AMD EPYC)."]}}